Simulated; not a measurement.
{"formula": "Pr4Si3S12", "space_group": "R3c", "property": "dielectric response", "method": {"name": "r²SCAN perturbation theory, at 0 K", "program": "our DFT code", "known_error": "In our tests against measurements, in r²SCAN, electronic permittivities of main-group and closed-shell compounds were typically 4% too high (65 crystals), and static ones from 20 to 40 were 16% off (20, mostly measured at room temperature), but no tested crystal had 4f in the core without being an oxide."}, "notes": ["The indices and the reflectance, at normal incidence, hold well below the gap and above the vibrations, and the polarisability is by Clausius and Mossotti's relation. A single permittivity is a mean over directions, and the single index and the reflectance follow from the mean electronic permittivity. The principal indices are listed lowest first, and the birefringence is their spread.", "Tensors have x along a and y in the plane of a and b, and a Born tensor is that of the atom at its site's listed position, with a row for each direction of the field. An element's sites are numbered in the structure's order.", "The listed frequencies are harmonic, at Γ and transverse, with each degenerate set given once. Stability away from Γ wasn't calculated.", "The static permittivity is for a cell that keeps its shape, so it leaves out any part from a piezoelectric strain.", "The remaining notes are on the crystal's structure and ground state.", "A real form can lie above another if it is made at high pressure or temperature. DFT can also misrank two forms, as r²SCAN puts rutile above anatase, and hcp Co above bcc.", "Pr is calculated as trivalent, with its 4f electrons held in the core, so their moment and levels are left out. Its PAW file is pslibrary's, regenerated with an added f projector that was set by agreement with VASP.", "The gap in r²SCAN is usually too narrow, but the 4f levels that are left out, above all Pr's and Tb's, can really lie inside a wide gap, and make the real one narrower still."], "structure": {"cell": {"a": 19.301, "c": 8.021}, "sites": [["Pr", "6a", 0, 0, 0], ["Pr", "18b", 0.0034, 0.232, 0.2079], ["Si", "18b", 0.1476, 0.4673, 0.3237], ["S", "18b", 0.0002, 0.2674, 0.8486], ["S", "18b", 0.0832, 0.2015, 0.5077], ["S", "18b", 0.1257, 0.0602, 0.7498], ["S", "18b", 0.1537, 0.3813, 0.1702]], "relaxed_in": "r²SCAN", "starting_structure": "a calculated one from the Materials Project"}, "values": {"static_permittivity": 22.2, "electronic_permittivity": 6.22, "ionic_permittivity": 16.0, "refractive_index": 2.49, "principal_refractive_indices": [2.49, 2.49, 2.503], "birefringence": 0.013, "reflectance_below_the_gap": 0.183, "electronic_polarisability_Å3_per_formula_unit": 65.4, "static_permittivity_tensor": [[25.3, 0, 0], [0, 25.3, 0], [0, 0, 16.0]], "electronic_permittivity_tensor": [[6.2, 0, 0], [0, 6.2, 0], [0, 0, 6.26]], "born_charges_e": [{"site": "Pr1", "mean": 3.85, "tensor": [[3.69, 0.21, 0], [-0.21, 3.69, 0], [0, 0, 4.16]]}, {"site": "Pr2", "mean": 4.19, "tensor": [[3.72, -0.4, -0.15], [-0.01, 4.51, -0.22], [0.06, -0.35, 4.34]]}, {"site": "Si", "mean": 3.03, "tensor": [[2.69, 0.71, -0.14], [0.38, 3.37, -0.32], [-0.26, -0.38, 3.03]]}, {"site": "S1", "mean": -2.25, "tensor": [[-1.18, 0.37, -0.03], [0.31, -2.81, -0.54], [-0.02, -0.67, -2.76]]}, {"site": "S2", "mean": -2.08, "tensor": [[-2.51, 0.05, -0.23], [0.08, -1.62, 0.07], [-0.23, -0.03, -2.11]]}, {"site": "S3", "mean": -2.15, "tensor": [[-2.66, -0.11, 0.42], [-0.01, -1.96, -0.04], [0.4, -0.05, -1.82]]}, {"site": "S4", "mean": -2.03, "tensor": [[-1.72, -0.18, -0.25], [-0.17, -2.29, -0.19], [-0.17, -0.18, -2.07]]}], "infrared_active_frequencies_cm-1": [22, 47, 58, 63, 74, 81, 87, 93, 100, 106, 110, 114, 129, 136, 139, 140, 144, 145, 152, 157, 160, 162, 183, 183, 194, 196, 199, 203, 213, 218, 219, 235, 237, 241, 262, 273, 273, 276, 281, 285, 292, 298, 305, 404, 405, 406, 480, 482, 497, 515, 523, 526, 549, 554, 558], "permittivity_that_each_adds": [8.16, 0.04, 1.01, 0.02, 0.27, 0.0, 0.13, 0.2, 0.01, 0.98, 0.05, 0.23, 0.0, 0.0, 1.13, 0.57, 0.04, 0.38, 0.03, 0.03, 0.17, 0.04, 0.01, 0.07, 0.1, 0.15, 0.07, 0.37, 0.01, 0.0, 0.0, 0.06, 0.02, 0.01, 0.01, 0.04, 0.41, 0.0, 0.19, 0.06, 0.0, 0.0, 0.04, 0.0, 0.03, 0.01, 0.11, 0.22, 0.05, 0.16, 0.03, 0.05, 0.04, 0.09, 0.03], "other_optical_frequencies_cm-1": [54, 66, 84, 107, 114, 144, 158, 162, 198, 211, 223, 237, 267, 289, 291, 405, 492, 519, 557], "highest_polar_longitudinal_frequency_cm-1": 568}, "ground_state": {"method": "r²SCAN", "program": "our DFT code", "energy_above_hull_meV_per_atom": 14, "magnetic_order_without_4f_moments": "none"}, "notes_on_the_results": {"notes": ["Of the 16.0 that the ions add to the mean permittivity, 8.16 comes from the vibration at 22 cm⁻¹ (kinetic energy 74% Pr and 23% S). The polar vibrations' mean frequency, weighted by what each adds and taken over inverse squares, is 30 cm⁻¹.", "The lowest optical vibration's kinetic energy is 74% Pr and 23% S, and the highest one's 64% Si and 35% S.", "The remaining notes are on the crystal's structure and ground state.", "The crystal lies 14 meV per atom above another structure of this formula, one built by analogy with a form of Gd₄Si₃S₁₂, in space group P2_1/c."]}, "run_times": {"this_property": ["Our DFT code, r²SCAN DFPT Γ-point phonons, permittivity and Born charges with their ground state (38 atoms, 28 k-points, 192-point k-mesh for the field's response in a reduced basis): 72 min on 32 vCPUs (Intel Xeon)."]}}